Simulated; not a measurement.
{"formula": "C17H12N2", "space_group": "P-1", "property": "orbital make-up of the electronic states", "method": {"name": "r²SCAN+rVV10, with Löwdin's projections of the states", "program": "our DFT code", "known_error": "In our tests on 61 crystals, our DFT code and VASP agreed within 0.05 eV on a centre and 1 point on a share nine times in ten, but another choice of orbitals often changes a share by 10 to 60% of itself, and typically moves a centre by 0.1 eV, or by 0.3 for an early metal's d and 0.7 for a metal's p."}, "notes": ["Our DFT code projects the states on free atoms' orbitals, made orthogonal by Löwdin's method, and our own script averages over energy, so counts and shares are approximate.", "A shell's centre is the mean energy of the middle 80% of its filled states, over all its element's atoms, and its marks are the means around their 10% and 90% points. Its count includes its share of the bonds, so a formally empty shell has one too.", "What a shell has below the lowest energy that is counted, as in the 2s bands of N, O and F, is left out, so its count can be short.", "Energies are from the valence-band top, and states are counted down to −12 eV. A shell may have gaps between its marks, so its centre is a mean and needn't be a level. Weight in a distant band can pull a mark far out, and the centre too.", "The shares of the highest filled and the lowest empty state are means over any states that are degenerate with them. Those within 0.3 eV can differ, since a flatter band nearby can outweigh that state.", "The rest of the states lies in shells that aren't named, such as most elements' outer s, or in no orbital, as between the atoms.", "The remaining notes are on the crystal's structure and ground state.", "In a crystal of molecules, the gap in r²SCAN+rVV10 was typically 35 to 45% narrower than by G₀W₀ in our tests."], "values": {"filled_shells": {"C 2p": {"electrons_per_atom": 2.8, "centre_eV": -4.59, "lower_mark_eV": -9.3, "upper_mark_eV": -1.5}, "H 1s": {"electrons_per_atom": 0.7, "centre_eV": -5.16, "lower_mark_eV": -9.5, "upper_mark_eV": -2.2}, "N 2p": {"electrons_per_atom": 3.5, "centre_eV": -3.46, "lower_mark_eV": -4.5, "upper_mark_eV": -2.0}}, "shares_within_0.3_eV_of_the_valence_band_top_percent": {"C 2p": 91, "N 2p": 8, "H 1s": 1, "the rest": 1}, "shares_within_0.3_eV_of_the_conduction_band_bottom_percent": {"C 2p": 81, "N 2p": 14, "H 1s": 1, "the rest": 4}, "shares_of_the_highest_filled_state_percent": {"C 2p": 91, "N 2p": 8, "H 1s": 1, "the rest": 1}, "shares_of_the_lowest_empty_state_percent": {"C 2p": 82, "N 2p": 13, "H 1s": 1, "the rest": 4}}, "structure": {"cell": {"a": 6.454, "b": 10.156, "c": 10.58, "alpha": 64.49, "beta": 83.04, "gamma": 75.68}, "sites": [["C", "2i", 0.0401, 0.3269, 0.0132], ["C", "2i", -0.0007, 0.2549, 0.4135], ["C", "2i", 0.0793, 0.1637, 0.0313], ["C", "2i", 0.1828, 0.2015, 0.4974], ["C", "2i", 0.2237, 0.1703, 0.9004], ["C", "2i", 0.2314, 0.0859, 0.1513], ["C", "2i", 0.28, 0.3279, 0.0081], ["C", "2i", 0.2739, 0.9422, 0.2513], ["C", "2i", 0.2428, 0.053, 0.5885], ["C", "2i", 0.2383, 0.4591, 0.3994], ["C", "2i", 0.3056, 0.3051, 0.4873], ["C", "2i", 0.3582, 0.1887, 0.1366], ["C", "2i", 0.3568, 0.2857, 0.8825], ["C", "2i", 0.4511, 0.8951, 0.3393], ["C", "2i", 0.4229, 0.0014, 0.6739], ["C", "2i", 0.4741, 0.852, 0.7768], ["C", "2i", 0.5138, 0.7444, 0.4336], ["H", "2i", 0.0397, 0.5939, 0.0848], ["H", "2i", 0.0459, 0.6554, 0.8983], ["H", "2i", 0.0602, 0.8833, 0.9572], ["H", "2i", 0.1241, 0.2093, 0.8095], ["H", "2i", 0.1831, 0.8613, 0.2611], ["H", "2i", 0.1485, 0.9746, 0.5975], ["H", "2i", 0.322, 0.4292, -0.0013], ["H", "2i", 0.3234, 0.0605, 0.9168], ["H", "2i", 0.3187, 0.3859, 0.785], ["H", "2i", 0.3768, 0.775, 0.7862], ["H", "2i", 0.4207, 0.6662, 0.4408], ["H", "2i", 0.4709, 0.7584, 0.1169], ["N", "2i", 0.1496, 0.6977, 0.6566], ["N", "2i", 0.1822, 0.5855, 0.3298]], "relaxed_in": "r²SCAN+rVV10", "starting_structure": "a measured one from the Crystallography Open Database"}, "ground_state": {"method": "r²SCAN+rVV10", "program": "our DFT code", "energy_above_hull_meV_per_atom": 217, "magnetic_order": "none"}, "notes_on_the_results": {"notes": ["The remaining notes are on the crystal's structure and ground state.", "Its volume ends 7% smaller and its cell's c ends 7% shorter than in the measured structure from which it began. The calculation leaves out thermal and zero-point expansion."]}, "run_times": {"this_property": ["Our DFT code, r²SCAN+rVV10 single point with density of states (62 atoms, 36 k-points, 378-point k-mesh for the density of states): 2.8 min on 16 vCPUs (AMD EPYC)."]}}